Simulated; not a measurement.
{"formula": "La3Mg2Ni4", "space_group": "C2/m", "property": "electric field gradients and quadrupole couplings", "method": {"name": "r²SCAN", "program": "our DFT code", "known_error": "In our tests on 74 crystals, 83 quadrupole couplings of various elements lay typically 10% from the measured ones, and within 25% four times in five, though small ones can be far off."}, "notes": ["The gradients are for atoms at rest. Vzz is the tensor's principal value of largest size. A coupling is the size of eQVzz/h, for the isotope's tabulated quadrupole moment Q (Stone, IAEA, INDC(NDS)-0833, 2021). A site's number counts its element's sites in the structure's order."], "caution": "Some of these results are doubtful; see the notes after them.", "values": {"sites": {"La1": {"Vzz_1e21_V_per_m2": -8.9, "asymmetry": 0.09, "Vzz_axis": "at 23° to its shortest bond (to Ni)", "isotope": "139La", "quadrupole_coupling_size_MHz": 44.3, "highest_NQR_line_MHz": 9.49}, "La2": {"Vzz_1e21_V_per_m2": 4.49, "asymmetry": 0.96, "Vzz_axis": "at 55° to its shortest bond (to Ni)", "isotope": "139La", "quadrupole_coupling_size_MHz": 22.4, "highest_NQR_line_MHz": 4.32}, "Mg": {"Vzz_1e21_V_per_m2": 2.5, "asymmetry": 0.4, "isotope": "25Mg", "quadrupole_coupling_size_MHz": 12.0, "highest_NQR_line_MHz": 3.5}, "Ni1": {"Vzz_1e21_V_per_m2": -4.41, "asymmetry": 0.81, "isotope": "61Ni", "quadrupole_coupling_size_MHz": 17.3, "highest_NQR_line_MHz": 9.55}, "Ni2": {"Vzz_1e21_V_per_m2": 2.59, "asymmetry": 0.53, "isotope": "61Ni", "quadrupole_coupling_size_MHz": 10.1, "highest_NQR_line_MHz": 5.3}}}, "structure": {"cell": {"a": 10.209, "b": 4.101, "c": 9.189, "beta": 96.1}, "sites": [["La", "2a", 0, 0, 0], ["La", "4i", 0.3736, 0, 0.6208], ["Mg", "4i", 0.3243, 0, 0.2136], ["Ni", "4i", 0.0761, 0, 0.6145], ["Ni", "4i", 0.2823, 0, 0.9314]], "relaxed_in": "r²SCAN", "starting_structure": "a calculated one from the Alexandria database"}, "ground_state": {"method": "r²SCAN", "program": "our DFT code", "energy_above_hull_meV_per_atom": 52, "magnetic_order": "none"}, "notes_on_the_results": {"notes": ["The gradient at Ni1 and Ni2 is less sure than the known error says. In our repeats of gradients over 0.3 × 10²¹ V/m² that passed our other checks, our DFT code's and VASP's sizes differed by over a quarter at 17 of 48 sites of Ni and 12 of 44 of Ir, against 4% of all others.", "At Mg, Ni1 and Ni2, a coarser mesh of k-points may change the gradient by up to a quarter, or by 0.04 × 10²¹ V/m² where it is small.", "Where the asymmetry is near 1, Vzz's sign and axis say little."]}, "run_times": {"this_property": ["Our DFT code, r²SCAN single point with electric field gradients, 2 runs (9 atoms): 31 s (1,152 k-points) and 55 s (2,160 k-points) on 16 vCPUs (AMD EPYC)."]}}